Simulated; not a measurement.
{"formula": "Y3Ga2Sn2", "space_group": "Immm", "property": "Bader charges", "method": {"name": "r²SCAN, with Bader's analysis of the density", "program": "our DFT code", "known_error": "In our tests on over 100 crystals, our DFT code's and VASP's mean charges of an element differed by 0.01 e in the median, and by about 0.3 e at most, in perchlorates, where our DFT code's match a calculation with all the electrons."}, "notes": ["Sites are numbered by element in the order of the structure's list, and are given only where an element's atoms differ by 0.05 e or more.", "A Bader charge is not an oxidation state: in a salt it's usually smaller, and in an alloy it also counts how the atoms share the space.", "Our own script averages the atoms' charges, and gives any maximum of the density on a bond between two like atoms of a non-metal or metalloid to those atoms.", "Electrons between the atoms, as in an electride, count as an atom's unless the density has a maximum there.", "The values leave out spin–orbit coupling."], "structure": {"cell": {"a": 4.223, "b": 4.383, "c": 18.776}, "sites": [["Y", "2a", 0, 0, 0], ["Y", "4j", 0.5, 0, 0.1827], ["Ga", "4i", 0, 0, 0.4366], ["Sn", "4j", 0.5, 0, 0.35]], "relaxed_in": "r²SCAN", "starting_structure": "a calculated one from the Alexandria database"}, "values": {"mean_charges_e": {"Y": 1.55, "Ga": -0.89, "Sn": -1.43}, "charges_of_unlike_sites_e": {"Y1": 1.62, "Y2": 1.51}, "mean_basin_volumes_Å3": {"Y": 18.1, "Ga": 24.4, "Sn": 35.2}}, "ground_state": {"method": "r²SCAN", "program": "our DFT code", "energy_above_hull_meV_per_atom": 55, "magnetic_order": "none"}, "run_times": {"this_property": ["Our DFT code, r²SCAN single point with Bader charges (7 atoms, 512 k-points): 24 s on 4 vCPUs (AMD EPYC)."]}}